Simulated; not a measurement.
{"formula": "MnCo3Al2", "space_group": "P-3m1", "property": "magnetic ground state among collinear orders", "method": {"name": "r²SCAN", "program": "dft", "known_error": "On metals of V to Ni other than oxides and halides in our tests, it told rightly whether a magnet has a net moment or is an antiferromagnet in 82 of 96, made strong magnets' net moments 14% too large on average, and gave moments to 13 of 22 that have no magnetic order. Its competing phases and elements may have used one too. Put on one zero, their energies agreed within 0.13 meV per atom in nine of ten, but about one magnetic run in fifty ended in another state."}, "notes": ["The moments are spins alone, and a site's is that within a sphere whose radius is about 0.4 of its atom's shortest bond.", "A label such as Co1 counts that element's sites, in the structure's order.", "r²SCAN puts the magnetic metals Cr, Fe and Co too low in energy beside many of their compounds, so one that has been made can seem unstable, most of all where that element is among its competing phases.", "r²SCAN can give a metal moments that are too large, or that the real one lacks, and can choose the wrong order."], "caution": "Some of these results are doubtful; see the notes after them.", "values": {"magnetic_order": "antiferromagnetic", "kind_of_order_is_decided_in_this_method": true, "net_moment_μB_per_formula_unit": 0.0, "site_moments_μB": {"Mn": [3.07, -3.07], "Co1": [0.82, -0.82], "Co2": [0.34, -0.34], "Co3": [1.01, -1.01], "Al1": [0.1, -0.1], "Al3": [0.05, -0.05]}, "list_of_orders": [{"order": "the ground state's order (spins opposed in none of the Co3–Mn pairs at 2.45 Å and all of the Mn–Mn pairs at 6.99 Å)", "energy_meV_per_magnetic_atom": -12.6}, {"order": "parallel spins", "energy_meV_per_magnetic_atom": 0}, {"order": "spins opposed in 1/4 of the Co3–Mn pairs at 2.45 Å and all of the Mn–Mn pairs at 6.99 Å", "energy_meV_per_magnetic_atom": 22}]}, "structure": {"cell": {"a": 4.008, "c": 9.849}, "sites": [["Mn", "2d", "1/3", "2/3", 0.1644], ["Co", "2c", 0, 0, 0.2531], ["Co", "2d", "1/3", "2/3", 0.4178], ["Co", "2d", "1/3", "2/3", 0.9161], ["Al", "1a", 0, 0, 0], ["Al", "1b", 0, 0, 0.5], ["Al", "2d", "1/3", "2/3", 0.6702]], "relaxed_in": "r²SCAN", "starting_structure": "a guess, made by putting other elements into another crystal's structure, and relaxing or resizing it with learned potentials"}, "ground_state": {"method": "r²SCAN", "program": "dft", "energy_above_hull_meV_per_atom": 6}, "notes_on_the_results": {"notes": ["By their coarse meshes of k-points, the list's energies can be several meV off.", "Spins are parallel out to 4.71 Å, and opposed in all of the Co1–Co1 pairs at 4.86 Å and in none of the Co3–Co3 pairs at 4.91 Å. That leaves out the Co atoms with smaller moments.", "This is the lowest state found from 45 collinear starts. The list's distances and energies, per magnetic atom, are from rougher runs with fewer k-points, on the structure relaxed from parallel spins. With the two compared states relaxed and with the full k-points, this state lies 12.8 meV per magnetic atom below parallel spins. The list leaves out further states, from +34 up. The atoms that count as magnetic here are all of the Mn and 2/3 of the Co."]}}